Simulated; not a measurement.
{"formula": "Ca2Al3Si3O13", "space_group": "P2_1/m", "property": "effective masses", "method": {"name": "r²SCAN without spin–orbit coupling or phonons, as the bare bands' conductivity masses, averaged over each edge's carriers at 300 K", "program": "The DFT code and BoltzTraP2 26.3.1", "known_error": "We have no test on magnets, whose masses depend strongly on the functional."}, "notes": ["A carrier's mass is the harmonic mean over directions.", "The distance to the next band is the least at one k-point, among the states within 0.1 eV of the edge.", "A density-of-states mass is that of one band with both spins which would hold as many carriers.", "The moments are held in their order, which a real crystal may have lost at 300 K. Another order, even of nearly the same energy, can halve or double a heavy mass.", "Values are capped at 50 mₑ. A heavier mass is only rough, and the interpolation's noise can make it far too light.", "Coordinates of k are in the reciprocal axes of the conventional cell.", "The remaining notes are on the crystal's structure and ground state.", "Where the moments lie on non-metals, the gap in r²SCAN can be far narrower than a hybrid functional's.", "r²SCAN can choose the wrong magnetic order, or give one to a crystal that really has none."], "caution": "Some of these results are doubtful; see the notes after them.", "values": {"electron_mass_mₑ": 2.7, "electron_masses_by_direction_mₑ": {"along b": 1.1, "at 3° from a": 6.3, "at 3° from the normal to the ab plane": "over 50"}, "electron_density_of_states_mass_mₑ": 2.2, "effective_density_of_conduction_states_at_300_K_per_cm3": 7.9e+19, "conduction_bottom_at": "zone-boundary point k = (0, 0, 0.5)", "distance_to_the_next_conduction_band_of_its_spin_eV": 0.2, "distance_to_the_conduction_bottom_of_the_other_spin_eV": "over 5", "hole_mass_mₑ": 2.8, "hole_masses_by_direction_mₑ": {"along b": 1.3, "at 3° from c": 3.7, "at 3° from the normal to the bc plane": "over 50"}, "hole_density_of_states_mass_mₑ": 2.5, "effective_density_of_valence_states_at_300_K_per_cm3": 9.9e+19, "valence_top_at": "zone-boundary point k = (0, 0, 0.5)", "distance_to_the_next_valence_band_of_its_spin_eV": 0.02, "distance_to_the_valence_top_of_the_other_spin_eV": 0.11}, "structure": {"cell": {"a": 8.788, "b": 5.598, "c": 10.064, "beta": 114.48}, "sites": [["Ca", "2e", 0.1103, 0.25, 0.3604], ["Ca", "2e", 0.6602, 0.25, 0.0731], ["Al", "2a", 0, 0, 0], ["Al", "2d", 0.5, 0, 0.5], ["Al", "2e", 0.4362, 0.25, 0.7279], ["Si", "2e", 0.0828, 0.25, 0.7642], ["Si", "2e", 0.3679, 0.25, 0.1809], ["Si", "2e", 0.7901, 0.25, 0.4449], ["O", "2e", 0.1669, 0.25, 0.0805], ["O", "2e", 0.2779, 0.25, 0.8], ["O", "2e", 0.3923, 0.25, 0.353], ["O", "2e", 0.5678, 0.25, 0.6278], ["O", "2e", 0.8314, 0.25, 0.3073], ["O", "2e", 0.8498, 0.25, 0.958], ["O", "2e", 0.9749, 0.25, 0.5857], ["O", "4f", 0.0196, 0.02, 0.8261], ["O", "4f", 0.3085, 0.5053, 0.547], ["O", "4f", 0.4586, 0.0149, 0.148]], "relaxed_in": "r²SCAN", "starting_structure": "a calculated one from the Alexandria database"}, "ground_state": {"method": "r²SCAN", "program": "dft", "energy_above_hull_meV_per_atom": 68, "magnetic_order": "ferromagnetic", "kind_of_order_is_decided_in_this_method": false}, "notes_on_the_results": {"notes": ["Electrons, whose edge lies at the zone-boundary point k = (0, 0, 0.5): 1.05 mₑ along b, 6.28 at 3° from a and 51 at 3° from the normal to the ab plane, with a harmonic mean of 2.66. Their density-of-states mass, that of one band with both spins which would hold as many carriers as all their valleys do, is 2.15 mₑ. At the edge's own wavevector, the next band of its spin lies 0.31 eV higher. Among the states within 0.1 eV of the edge, that vertical distance falls to about 0.20 eV. The other spin's edge lies about 5.22 eV higher.", "Holes, whose edge lies at the zone-boundary point k = (0, 0, 0.5): 1.27 mₑ along b, 3.74 at 3° from c and 81 at 3° from the normal to the bc plane, with a harmonic mean of 2.82. Their density-of-states mass, that of one band with both spins which would hold as many carriers as all their valleys do, is 2.49 mₑ. At the edge's own wavevector, the next band of its spin lies 0.24 eV lower. Among the states within 0.1 eV of the edge, that vertical distance falls to about 0.02 eV. The other spin's edge lies about 0.11 eV lower.", "The gap of these bands, 0.57 eV, is well under HSE06's, 1.83, so their edges may be other states than the real ones, or have other shapes.", "The remaining notes are on the crystal's structure and ground state.", "The magnetic order is undecided, since the lowest states are too close to rank with confidence."]}, "run_times": {"this_property": ["r²SCAN single point with band energies, 5 runs (42 atoms, 100 k-points, spin-polarised): from 48 s (bands at 257 k-points) to 3.0 min (bands at 320 k-points) on 16 vCPUs, summing to 10 min.", "BoltzTraP2, band interpolation and Boltzmann transport (42 atoms, 9 bands, 403 irreducible k-points): 5 s on 4 vCPUs (AMD EPYC).", "Together these used 2.7 vCPU-hours."]}}